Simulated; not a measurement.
{"formula": "ScCuB", "space_group": "Cmcm", "property": "orbital make-up of the electronic states", "method": {"name": "r²SCAN, with Löwdin's projections of the states", "program": "our DFT code", "known_error": "In our tests on 61 crystals, our DFT code and VASP agreed within 0.05 eV on a centre and 1 point on a share nine times in ten, but another choice of orbitals often changes a share by 10 to 60% of itself, and typically moves a centre by 0.1 eV, or by 0.3 for an early metal's d and 0.7 for a metal's p."}, "notes": ["Our DFT code projects the states on free atoms' orbitals, made orthogonal by Löwdin's method, and our own script averages over energy, so counts and shares are approximate.", "A shell's centre is the mean energy of the middle 80% of its filled states, over all its element's atoms, and its marks are the means around their 10% and 90% points. Its count includes its share of the bonds, so a formally empty shell has one too.", "Energies are from the Fermi level, and states are counted down to −12 eV, or −17 for Sc 3d and B 2p. A shell may have gaps between its marks, so its centre is a mean and needn't be a level. Weight in a distant band can pull a mark far out, and the centre too.", "Densities of states are of both spins, and are converged to about 5%, except beside narrow peaks and in dips. Those at the Fermi level are averaged over about 0.1 eV, so beside a steep edge they take in its tail.", "The rest of the states lies in shells that aren't named, such as most elements' outer s, or in no orbital, as between the atoms. Most metals' empty p shells aren't projected on, so their neighbours' counts and shares take in part of that weight.", "The d shell of Sc is wide enough to take in part of the neighbours' states, so its weight in the filled states and at the Fermi level can be too high."], "values": {"filled_shells": {"Sc 3d": {"electrons_per_atom": 1.9, "centre_eV": -2.33, "lower_mark_eV": -6.1, "upper_mark_eV": -0.3}, "Cu 3d": {"electrons_per_atom": 9.7, "centre_eV": -3.12, "lower_mark_eV": -4.0, "upper_mark_eV": -2.2}, "B 2p": {"electrons_per_atom": 2.7, "centre_eV": -3.23, "lower_mark_eV": -7.3, "upper_mark_eV": -0.8}}, "states_at_the_fermi_level_per_eV_per_atom": 0.31, "mean_states_per_eV_per_atom_in_ranges_from_the_fermi_level": {"−1.5 to 0 eV": 0.42, "−0.3 to 0 eV": 0.36, "0 to 0.3 eV": 0.3, "0 to 1.5 eV": 0.28}, "shares_at_the_fermi_level_percent": {"Sc 3d": 49, "B 2p": 22, "Cu 3d": 6, "the rest": 22}, "states_at_the_fermi_level_per_eV_per_atom_of_its_element": {"Sc 3d": 0.46, "Cu 3d": 0.06, "B 2p": 0.21}}, "structure": {"cell": {"a": 3.439, "b": 13.923, "c": 3.13}, "sites": [["Sc", "4c", 0, 0.0996, 0.25], ["Cu", "4c", 0, 0.2951, 0.25], ["B", "4c", 0, 0.4701, 0.25]], "relaxed_in": "r²SCAN", "starting_structure": "a calculated one from the Alexandria database"}, "ground_state": {"method": "r²SCAN", "program": "our DFT code", "energy_above_hull_meV_per_atom": 68, "magnetic_order": "none"}, "notes_on_the_results": {"notes": ["Within 1.5 eV of the Fermi level the density of states, per eV and atom and averaged over about 0.1 eV, is highest (0.47) at −0.50 eV. Within 1.5 eV of the Fermi level it is lowest (0.17) at +1.30 eV."]}, "run_times": {"this_property": ["Our DFT code, r²SCAN single point with density of states (6 atoms, 11×11×11 k-mesh, 8,400-point k-mesh for the density of states): 19 s on 16 vCPUs (AMD EPYC)."]}}